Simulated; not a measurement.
{"formula": "FeSe", "space_group": "C2/m", "property": "sound speeds, the Debye temperature, and rough estimates of the thermal conductivity", "method": {"name": "Christoffel's equation for sound, starting from the crystal as relaxed in RPBE", "program": "dft", "in_general": "The elastic constants, from strained cells in the ground state's own method, give the speeds and the Debye temperature. Cahill's model gives the conductivity of a glass, and Slack's formula a rough one for the crystal, with no scattering calculated and the anharmonicity guessed from Poisson's ratio. In our test on 51 measured crystals, with r²SCAN's elastic constants, Slack's was typically off by a factor of 2.6, either way. The ground state's own program gives the stresses. Our own scripts fit the elastic constants to them, and apply the published formulas.", "caveats": ["The ground state's runs didn't search the filling of the open d or f shell, so a state of lower energy, perhaps with a gap, may have been missed."]}, "caution": "Some of these results are doubtful; see the notes after them.", "values": {"longitudinal_sound_speed_of_a_polycrystal_in_km/s": null, "shear_sound_speed_of_a_polycrystal_in_km/s": null, "Debye_mean_of_the_sound_speeds_in_km/s": null, "highest_sound_speed_in_any_direction_in_km/s": null, "lowest_sound_speed_in_any_direction_in_km/s": null, "acoustic_impedance_of_a_polycrystal_in_MRayl": null, "Debye_temperature_from_the_elastic_constants_in_K": null, "least_lattice_thermal_conductivity_at_300_K_by_Cahill's_model_in_W/(m_K)": null, "lattice_thermal_conductivity_at_300_K_by_Slack's_formula_in_W/(m_K)": null}, "structure": {"cell": {"a": 16.046, "b": 5.428, "c": 5.334, "beta": 105.33}, "sites": [["Fe", "8j", 0.25, 0.25, 0.2467], ["Se", "4i", 0.1543, 0, 0.9239], ["Se", "4i", 0.3454, 0, 0.5759]], "relaxed_in": "RPBE", "starting_structure": "a measured one from the Crystallography Open Database"}, "notes_on_the_results": {"notes": ["Sound, from the elastic constants by the DFT code's RPBE: there are no speeds to give.", "Elastic constants in GPa (atoms relaxed under strains of about 2%, x along a and y in the plane of a and b): C₁₁ = 1.7, C₁₂ = 0.4, C₁₃ = 4.8, C₂₂ = 60.0, C₂₃ = −0.8, C₃₃ = 57.5, C₄₄ = 21.6, C₅₅ = 4.3, C₆₆ = 1.5, C₁₅ = −1.0, C₂₅ = 0.3, C₃₅ = −15.7, C₄₆ = −5.9.", "No moduli are given, since a strain in the proportions ε₄ = 0.3, ε₆ = 1 costs too little to tell whether the crystal is mechanically stable."], "on_the_method": {"caveats": ["Its layers, chains or molecules are all but unbound in this functional, so its volume probably depends on where the relaxation stopped."]}}, "run_times": {"this_calculation": ["RPBE relaxation in a fixed cell for the elastic constants, 9 runs (16 atoms, 405 k-points, spin-polarised): from 69 s (1 step) to 8.5 min (7 steps) on 16 vCPUs, summing to 41 min."]}}